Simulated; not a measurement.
{"formula": "Rb2FeF4", "space_group": "I4/mmm", "property": "refractive index and optical absorption", "method": {"name": "r²SCAN+U by independent particles, moved to HSE06's gap, without excitons, local fields, phonons or spin–orbit coupling", "program": "dft", "known_error": "We have no test on magnets, and in our tests on 54 other crystals with direct gaps over 1.2 eV, it missed the refractive index measured below the gap by 3% on average."}, "notes": ["In a magnet one shift for all transitions is crude, and those within an ion's own shell, which colour many such crystals, are missing.", "The onsets share the error of HSE06's gap. In our tests on 44 magnetic insulators of 3d metals, HSE06 missed the measured gap, mostly an edge of absorption, by 0.7 eV on average, and was usually too wide.", "The remaining notes are on the crystal's structure and ground state.", "In our tests on five chlorides and bromides, the gap in r²SCAN with a U was up to 1.5 eV too narrow. We have tested no fluoride, whose gap may be several eV too narrow.", "r²SCAN+U can choose the wrong magnetic order, or give one to a crystal that really has none."], "structure": {"cell": {"a": 4.243, "c": 13.52}, "sites": [["Rb", "4e", 0, 0, 0.3567], ["Fe", "2a", 0, 0, 0], ["F", "4c", 0, 0.5, 0], ["F", "4e", 0, 0, 0.1488]], "relaxed_in": "r²SCAN+U (U = 2.5 eV on Fe)", "starting_structure": "a calculated one from the Materials Project"}, "values": {"refractive_index_at_long_wavelengths": 1.49, "electronic_permittivity": 2.22, "refractive_index_at_589_nm": 1.5, "birefringence_at_long_wavelengths": 0.001, "birefringence_at_589_nm": 0.001, "abbe_number": 74, "onset_of_direct_absorption_at_1_per_μm_eV": 6.09, "onset_above_band_gap_eV": 2.49, "onset_of_direct_absorption_at_10_per_μm_eV": 6.67, "direct_absorption_at_589_nm_per_μm": 0, "efficiency_of_an_ideal_solar_cell_0.5_μm_thick_by_direct_absorption_percent": 0.0}, "ground_state": {"method": "r²SCAN+U", "program": "dft", "energy_above_hull_meV_per_atom": 0, "magnetic_order": "antiferromagnetic"}, "notes_on_the_results": {"notes": ["Every transition is moved up by 0.52 eV, which makes the least direct gap 3.62 eV, as in HSE06. The band gap in HSE06 is 3.59 eV, and without phonons nothing is absorbed between the two.", "The transition across r²SCAN+U's least direct gap is forbidden or nearly so: its Kane energy 2|p|²/m is under 0.01 eV. No transition at that point up to 3.0 eV higher has a mean Kane energy of 1 eV.", "Direct absorption that is under 1 per μm, but can still matter in a thick piece, begins at the least direct gap of 3.62 eV.", "The polarisations' onsets lie close together: their spread, from where one reaches 1 per μm to where all do, is 0.03 eV.", "Up to 11 eV, the mean ε₂, smoothed by 0.1 eV, has peaks of 0.44 at 6.7 eV, 1.4 at 8.4 eV and 1.2 at 10.4 eV."]}, "run_times": {"this_property": ["HSE06 single point with band energies (14 atoms, 3×3×3 k-mesh, bands at 5 k-points, spin-polarised): 20 s on 16 vCPUs (Intel Xeon).", "r²SCAN+U single point with independent-particle optics (14 atoms, 144 k-points, 36-point k-mesh for the optics, 121 bands, k·p interpolation between the k-points, spin-polarised): 16 s on 16 vCPUs (AMD EPYC).", "r²SCAN+U single point with independent-particle optics (14 atoms, 144 k-points, 1 k-point for the optics, 35 empty bands, spin-polarised): 15 s on 16 vCPUs (AMD EPYC).", "Together these used 14 vCPU-minutes."]}}